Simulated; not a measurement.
{"formula": "C10H12Br10S8", "space_group": "P-1", "property": "effective masses", "method": {"name": "r²SCAN+rVV10 without spin–orbit coupling or phonons, as the bare bands' conductivity masses, averaged over each edge's carriers at 300 K", "program": "The DFT code and BoltzTraP2 26.3.1", "known_error": "We have no test on crystals of molecules, whose masses depend strongly on the functional, and whose real carriers often hop as small polarons."}, "notes": ["A carrier's mass is the harmonic mean over directions.", "The distance to the next band is the least at one k-point, among the states within 0.1 eV of the edge.", "Values are capped at 50 mₑ. A heavier mass is only rough, and the interpolation's noise can make it far too light.", "Coordinates of k are in the reciprocal axes of the conventional cell."], "caution": "The crystal's structure or ground state is in some doubt; see the notes after the results.", "values": {"electron_mass_mₑ": 1.0, "electron_masses_by_direction_mₑ": {"at 24° from c": 0.35, "at 23° from a": 47, "at 27° from the normal to the ac plane": "over 50"}, "electron_density_of_states_mass_mₑ": 6.5, "effective_density_of_conduction_states_at_300_K_per_cm3": 4.2e+20, "conduction_bottom_at": "near k = (0.24, 0, 0.24)", "distance_to_the_next_conduction_band_eV": 0.21, "hole_mass_mₑ": 2.1, "hole_masses_by_direction_mₑ": {"at 19° from the normal to the bc plane": 0.99, "at 18° from b": 3.9, "at 6° from the normal to the ab plane": 5.7}, "hole_density_of_states_mass_mₑ": 2.1, "effective_density_of_valence_states_at_300_K_per_cm3": 7.8e+19, "valence_top_at": "zone-boundary point k = (0, 0.5, 0.5)", "distance_to_the_next_valence_band_eV": 0.01}, "structure": {"cell": {"a": 6.44, "b": 7.022, "c": 17.206, "alpha": 82.95, "beta": 80.71, "gamma": 69.42}, "sites": [["C", "2i", 0.0996, 0.2459, 0.4609], ["C", "2i", 0.262, 0.9015, 0.7267], ["C", "2i", 0.2744, 0.3725, 0.0782], ["C", "2i", 0.3237, 0.2768, 0.3132], ["C", "2i", 0.356, 0.2951, 0.2314], ["H", "2i", 0.065, 0.704, 0.5043], ["H", "2i", 0.1533, 0.0825, 0.4539], ["H", "2i", 0.1427, 0.4416, 0.0406], ["H", "2i", 0.2178, 0.2823, 0.4902], ["H", "2i", 0.4014, 0.445, 0.0625], ["H", "2i", 0.3437, 0.2087, 0.0719], ["S", "2i", 0.0638, 0.3871, 0.3661], ["S", "2i", 0.1385, 0.4252, 0.1771], ["S", "2i", 0.372, 0.8117, 0.8115], ["S", "2i", 0.4384, 0.8486, 0.643], ["Br", "2i", 0.0347, 0.9368, 0.2746], ["Br", "2i", 0.152, 0.9202, 0.0379], ["Br", "2i", 0.4166, 0.2697, 0.8833], ["Br", "2i", 0.4531, 0.3129, 0.731], ["Br", "2i", 0.4952, 0.6459, 0.4186]], "relaxed_in": "r²SCAN+rVV10", "starting_structure": "a measured one from the Crystallography Open Database"}, "ground_state": {"method": "r²SCAN+rVV10", "program": "dft", "energy_above_hull_meV_per_atom": 146, "magnetic_order": "none"}, "notes_on_the_results": {"notes": ["Electrons, whose edge lies at a point near k = (0.24, 0, 0.24): 0.35 mₑ at 24° from c, 46.8 at 23° from a and 110 at 27° from the normal to the ac plane, with a harmonic mean of 1.04. Their density-of-states mass, with all bands and valleys, is 6.52 mₑ. At the edge's own wavevector, the next band lies 0.57 eV higher. Among the states within 0.1 eV of the edge, that vertical distance falls to about 0.21 eV.", "The remaining notes are on the crystal's structure and ground state.", "In our tests on crystals of molecules, so narrow a gap in r²SCAN+rVV10 was typically 25 to 40% narrower than HSE06's, which may itself be too narrow."]}, "run_times": {"this_property": ["r²SCAN+rVV10 single point with band energies, 7 runs (40 atoms, 16 k-points): from 16 s (bands at 21 k-points) to 2.8 min (bands at 320 k-points) on 16 vCPUs (AMD EPYC), summing to 8.7 min.", "BoltzTraP2, band interpolation and Boltzmann transport (40 atoms, 6 bands, 579 irreducible k-points): 27 s on 4 vCPUs (AMD EPYC).", "Together these used 2.4 vCPU-hours."]}}